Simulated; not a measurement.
{"formula": "NbMnFeAl", "space_group": "F-43m", "property": "magnetic moments under pressure", "method": {"name": "r²SCAN, from cells of slightly less and more volume with the shape and atoms relaxed, at 0 K", "program": "dft", "known_error": "In our tests of r²SCAN on three strongly magnetic metals, the net moment's fall with pressure was within 12% of the measured one in two of them, but three times too small in YFe₂, and in 29 crystals whose d ln m/d ln V was 1 or more, another meta-GGA found no magnetic order in half, and typically differed by a factor of two in the rest."}, "notes": ["The remaining notes are on the crystal's structure and ground state.", "r²SCAN puts the magnetic metals Cr, Fe and Co too low in energy beside many of their compounds, so one that has been made can seem unstable, most of all where that element is among its competing phases.", "r²SCAN can give a metal moments that are too large, or that the real one lacks, and can choose the wrong order."], "structure": {"cell": {"a": 6.145}, "sites": [["Nb", "4a", 0, 0, 0], ["Mn", "4c", 0.25, 0.25, 0.25], ["Fe", "4d", 0.75, 0.75, 0.75], ["Al", "4b", 0.5, 0.5, 0.5]], "relaxed_in": "r²SCAN", "starting_structure": "a calculated one from the Open Quantum Materials Database"}, "values": {"log_moment_slope_with_log_volume": 1.0, "hydrostatic_bulk_modulus_GPa": 139}, "ground_state": {"method": "r²SCAN", "program": "dft", "energy_above_hull_meV_per_atom": 41, "magnetic_order": "ferrimagnetic"}, "notes_on_the_results": {"notes": ["With 2% less and more volume (steps of 0.02 in ln V), and the shape and atoms relaxed, in the same magnetic order, the pressure changes by +2.92 and −2.65 GPa, which is a bulk modulus of 139 GPa.", "The integral of the spin density's size, which is 1.85 μB per atom, changes by −1.98% when squeezed and by +2.01% when stretched, so d ln m/d ln V is 1.00. The net moment changes by −0.032 and +0.036 μB per formula unit."]}, "run_times": {"this_property": ["r²SCAN relaxation in a fixed cell, 3 runs (4 atoms, 15×15×15 k-mesh, spin-polarised, 1 step): 5 to 11 s each on 16 vCPUs (Intel Xeon), summing to 22 s."]}}